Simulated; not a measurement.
{"formula": "Rb2TlScF6", "space_group": "R-3", "property": "band gap", "method": {"name": "HSE06, without phonons or spin–orbit coupling, but for the values that name the coupling", "program": "dft", "known_error": "In our tests on ten halides of Tl or Pb, HSE06 without spin–orbit coupling missed the measured gap by 0.3 eV on average, either way."}, "notes": ["The change that spin–orbit coupling makes to the gap is from HSE06 made self-consistent with it.", "In our tests on five halides of Tl or Pb, HSE06's gap with the coupling was 0.4 to 1.0 eV narrower than the measured one.", "Coordinates of k are in the reciprocal axes of the conventional cell."], "structure": {"cell": {"a": 6.615, "c": 15.276}, "sites": [["Rb", "6c", 0, 0, 0.257], ["Tl", "3a", 0, 0, 0], ["Sc", "3b", 0, 0, 0.5], ["F", "18f", 0.0558, 0.2723, 0.5766]], "relaxed_in": "r²SCAN", "starting_structure": "a calculated one from the Alexandria database"}, "values": {"band_gap_eV": 6.22, "gap_type": "direct", "valence_top_at": "zone-boundary point k = (0, 0, 1.5)", "conduction_bottom_at": "zone-boundary point k = (0, 0, 1.5)", "least_direct_gap_eV": 6.22, "band_gap_with_spin_orbit_eV": 5.92, "least_direct_gap_with_spin_orbit_eV": 5.92}, "ground_state": {"method": "r²SCAN", "program": "dft", "energy_above_hull_meV_per_atom": 17, "band_gap_eV": 5.44, "band_gap_with_spin_orbit_eV": 5.11, "magnetic_order": "none"}, "notes_on_the_results": {"notes": ["The valence bands are as high at the zone-boundary point k = (0.5, 0, 0.5), to within 0.01 eV."]}, "run_times": {"this_property": ["HSE06 single point with band energies, 2 runs (10 atoms, 3×3×3 k-mesh): 10 s (bands at 2 k-points) and 13 s (bands at 4 k-points) on 16 vCPUs (AMD EPYC).", "HSE06+SOC single point with band energies (10 atoms, 3×3×3 k-mesh, bands at 2 k-points): 59 s on 16 vCPUs (AMD EPYC).", "Together these used 22 vCPU-minutes."]}}